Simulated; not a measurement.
{"formula": "SrSiN2", "space_group": "Cmce", "property": "spin–orbit splittings at the band edges", "method": {"name": "r²SCAN with spin–orbit coupling", "program": "dft", "known_error": "In our tests on 11 semiconductors with no atom heavier than tellurium, r²SCAN's split-off energies were typically 5% under the measured ones (in Carrier and Wei, arXiv:cond-mat/0403409), while its gaps are usually too narrow, and its spin splittings have had only one test against measurement (Sakano et al., arXiv:1205.3005)."}, "notes": ["The bands, and so the gap, were made self-consistent with spin–orbit coupling, with no atom moved.", "The crystal has an inversion, which with time reversal keeps every level twofold, so no band's spins are split.", "Coordinates of k are in the reciprocal axes of the conventional cell.", "The remaining notes are on the crystal's structure and ground state.", "A measured crystal that otherwise matches it is reported with a distortion to a lower symmetry, which the calculated one lacks.", "The gap in r²SCAN is typically 20 to 30% too narrow, by our tests."], "values": {"r²SCAN_gap_without_the_coupling_eV": 3.15, "r²SCAN_gap_with_the_coupling_eV": 3.15, "valence_top_at": "zone-boundary point k = (0, 1, 0)", "conduction_bottom_at": "Γ", "valence_spin_splitting_meV": 0, "valence_spin_splitting_coefficient_α_eV_Å": 0, "conduction_spin_splitting_meV": 0, "conduction_spin_splitting_coefficient_α_eV_Å": 0}, "measured": ["Measured on SrSiN2 (P21/c): band gap 4.2 eV (powder, diffuse reflectance).", "Measured on SrSiN2 (P21/c): optical gap 4.2 eV (roughly, at an unstated temperature)."], "structure": {"cell": {"a": 5.497, "b": 11.045, "c": 7.234}, "sites": [["Sr", "8f", 0, 0.1694, 0.0677], ["Si", "8f", 0, 0.0549, 0.6412], ["N", "8e", 0.25, 0.387, 0.25], ["N", "8f", 0, 0.102, 0.4071]], "relaxed_in": "r²SCAN", "starting_structure": "a calculated one from the Open Quantum Materials Database"}, "ground_state": {"method": "r²SCAN", "program": "dft", "energy_above_hull_meV_per_atom": 0, "magnetic_order": "none"}, "notes_on_the_results": {"notes": ["Without the coupling, neither edge is a threefold level that lies clear of the other bands, so no split-off energy is given."]}, "run_times": {"this_property": ["r²SCAN+SOC single point with band energies (16 atoms, 48 k-points, with a search for the band edges over many further k-points): 23 s on 16 vCPUs (Intel Xeon)."]}}